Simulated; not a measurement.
{"formula": "Sr2Zn2As3", "space_group": "C2/m", "property": "point defect", "of": {"defect": "P on As's site", "site": ["As", "4i", 0.109, 0, 0.9563]}, "method": {"name": "r²SCAN supercell at one k-point, searched from several starting structures in PBEsol, corrected for its size, and set against HSE06's band edges", "program": "VASP 6.6.1, with our DFT code for the band edges and the permittivity, and pydefect 0.10.1 for the correction", "known_error": "This sort of defect wasn't checked systematically, but donors' levels deeper than 0.1 eV were 0.4 eV from measured ones on average, and anion vacancies' 0.6 eV; formation energies were 0.5 eV off for Schottky and Frenkel pairs, nearly all in halides, and a like calculation of neutral oxygen vacancies was 0.8 eV off."}, "notes": ["Charges from +2 to −2 were calculated, in a supercell of 56 atoms whose images lie 10.4 Å apart. There, at one mean-value k-point, away from Γ, VASP relaxed 17 defect structures with PBEsol, and then, with r²SCAN, the best at each charge that the defect held. A relaxation stops, often at its first step in the second functional, once it is predicted to gain under 4 meV more in the first or 8 meV in the second, and that gain is counted. One that runs out of steps may have up to 50 meV left. The size correction (after Kumagai and Oba) uses a static permittivity of 16.5 to 18.8 by axis, from our DFT code's perturbation theory with r²SCAN. That functional gives this crystal a direct gap of only 0.40 eV, so the permittivity is a rough one, from a coarse k-mesh that avoids the points of high symmetry. Of three sites it is on the one that is lowest at a charge of 0, by 0.06 and 0.08 eV in PBEsol. Its other charges were started only there, and on another site its levels may differ.", "An electron that might trap itself beside it wasn't sought. Only the nearest neighbours are listed, so longer bonds may be left out."], "caution": "The crystal's structure or ground state is in some doubt; see the notes after the results.", "values": {"host_band_gap_eV": 0.65, "stable_charges": [0], "transition_levels": [], "formation_energy_with_fermi_level_at_valence_band_top_eV": {"0": 0.05}, "formation_energy_with_fermi_level_in_mid_gap_eV": 0.05, "growth_for_these_energies": {"favours_the_defect": "most", "chemical_potentials_from_elements_at_0_K_eV": {"P": -0.36, "As": -0.31}, "in_equilibrium_with": ["solid Sr₃As₄ from the Materials Project", "solid Sr₂ZnAs₂ (structure by analogy)", "solid SrZn₂P₂ from the Materials Project"]}}, "structure": {"cell": {"a": 16.28, "b": 4.28, "c": 11.967, "beta": 126.31}, "sites": [["Sr", "4i", 0.1069, 0, 0.4505], ["Sr", "4i", 0.2337, 0, 0.8369], ["Zn", "4i", 0.0879, 0, 0.1493], ["Zn", "4i", 0.4618, 0, 0.187], ["As", "4i", 0.109, 0, 0.9563], ["As", "4i", 0.3498, 0, 0.7059], ["As", "4i", 0.4252, 0, 0.3751]], "relaxed_in": "r²SCAN", "starting_structure": "a measured one from the Crystallography Open Database"}, "ground_state": {"method": "r²SCAN", "program": "our DFT code", "energy_above_hull_meV_per_atom": 0, "magnetic_order": "none"}, "notes_on_the_results": {"notes": ["Aligned by the mean electrostatic potential, HSE06's valence-band top lies 0.21 eV below r²SCAN's, and its conduction-band bottom 0.11 eV above r²SCAN's, whose gap is 0.33 eV with the supercell's settings. Unless it is said below, a deep level stays put while those edges move, so its depth changes by that edge's shift.", "The defect is neutral at every Fermi level, with no level in the gap.", "At a charge of 0, it has 4 Zn at 2.44 to 2.59 Å, where As had 4 Zn at 2.53 to 2.66 Å.", "The remaining notes are on the crystal's structure and ground state.", "In r²SCAN, a gap as narrow as this crystal's is often half the real one, or less."]}, "run_times": {"this_property": ["Our DFT code, r²SCAN single point (14 atoms, 36 k-points): 15 s on 4 vCPUs (AMD EPYC).", "Our DFT code, HSE06 single point with band energies (14 atoms, 54 k-points, bands at 6 k-points): 5.1 min on 16 vCPUs (AMD EPYC).", "Our DFT code, r²SCAN single point with band energies (14 atoms, 81 k-points, bands at 4 k-points): 19 s on 4 vCPUs (AMD EPYC).", "Our DFT code, r²SCAN DFPT permittivity and Born charges with their ground state (14 atoms, 30 k-points): 3.9 min on 16 vCPUs (AMD EPYC).", "Our DFT code, r²SCAN DFPT Γ-point phonons with their ground state (14 atoms, 30 k-points): 14 min on 16 vCPUs (AMD EPYC).", "pydefect, finite-size charge corrections, 12 runs: 2 s each on 4 vCPUs (Intel Xeon), summing to 24 s.", "Its runs, timed or not, include those on the perfect crystal, and any on an element, but not those behind its hull of competing phases."]}}